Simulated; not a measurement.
{"formula": "LaSc5Ir4", "space_group": "P4/mmm", "property": "Mössbauer parameters", "of": {"nucleus": "193Ir"}, "method": {"name": "r²SCAN", "program": "dft", "known_error": "These runs use's own PAW data, which differ from the ground state's."}, "notes": ["Spin–orbit coupling is left out, which can move the gradients at and beside Ir. In our tests it moved some heavy elements' by next to nothing, and Bi's in Bi₂Se₃ by over half."], "caution": "Some of these results are doubtful; see the notes after them.", "values": {"sites": {"Ir1": {"isomer_shift_mm_per_s": 1.41, "quadrupole_splitting_mm_per_s": -0.04, "Vzz_1e21_V_per_m2": -0.27, "asymmetry": 0, "Vzz_axis": "along c"}, "Ir2": {"isomer_shift_mm_per_s": 1.16, "quadrupole_splitting_mm_per_s": 0.11}}, "mean_isomer_shift_mm_per_s": 1.29}, "structure": {"cell": {"a": 3.205, "c": 18.775}, "sites": [["La", "1a", 0, 0, 0], ["Sc", "1d", 0.5, 0.5, 0.5], ["Sc", "2h", 0.5, 0.5, 0.1553], ["Sc", "2h", 0.5, 0.5, 0.3272], ["Ir", "2g", 0, 0, 0.2377], ["Ir", "2g", 0, 0, 0.4132]], "relaxed_in": "r²SCAN", "starting_structure": "a calculated one from the Alexandria database"}, "ground_state": {"method": "r²SCAN", "program": "dft", "energy_above_hull_meV_per_atom": 41, "magnetic_order": "none"}, "notes_on_the_results": {"notes": ["The parameters are for atoms at rest. Velocities are for the γ ray of 73 keV. The splitting has the sign of eQVzz, for the ground level's tabulated quadrupole moment Q of +751 mb (Stone, IAEA, INDC(NDS)-0833, 2021). A site's number counts its element's sites in the structure's order.", "At Ir1, a coarser mesh of k-points changes the quadrupole splitting by 0.01 mm/s.", "At Ir2, a coarser mesh of k-points changes the quadrupole splitting by 0.04 mm/s.", "So its gradient, in 10²¹ V/m², isn't given as a value: Vzz = +0.75 along c and η = 0.", "By Löwdin's projections in the DFT code, Ir1's d orbitals hold 8.11 electrons, and dxy + dx²−y² − (dxz + dyz)/2 − dz² is −0.04, with z along the axis of Vzz; Ir2's d orbitals hold 8.12 electrons, and dxy + dx²−y² − (dxz + dyz)/2 − dz² is −0.03, with z along the axis of Vzz. These counts move charge from anions to cations, so they compare only between sites with like neighbours, and to about 0.03 electron. A positive imbalance makes Vzz more positive, but uneven p orbitals, which aren't counted, often outweigh it.", "The isomer shift is against Ir metal, from the density at the nucleus by a straight line that is fitted to the measured shifts of 7 sites. So few sites make the known error itself unsure, and five of them are complex ions, which we calculated in salts of our own choice."]}, "run_times": {"this_property": ["r²SCAN single point with electric field gradients (10 atoms, 1,944 k-points): 2.6 min on 4 vCPUs (Intel Xeon).", "r²SCAN single point with electric field gradients on a coarser k-mesh as a check (10 atoms, 968 k-points): 50 s on 4 vCPUs (Intel Xeon).", "r²SCAN single point (10 atoms, 484 k-points): 25 s on 4 vCPUs (AMD EPYC).", "Together these used 16 vCPU-minutes."]}}